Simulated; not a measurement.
{"formula": "Ba2Ge", "space_group": "Pnma", "property": "Seebeck coefficient against doping and temperature", "of": {"carriers": "holes"}, "method": {"name": "Boltzmann equation at a constant relaxation time, on HSE06's bands with spin–orbit coupling, as our own script fitted them to its levels and r²SCAN's", "program": "The DFT code and BoltzTraP2 26.3.1", "known_error": "In our tests on 16 doped crystals with gaps under 1 eV in r²SCAN, it missed 66 measured coefficients by 20 μV/K in the median, and nine in ten by under 70. Our checks add no k-points between the lines that a note describes, so a value can occasionally be off by several times what they show, above all where many bands cross near an edge, as in a supercell."}, "notes": ["The undoped values hang on the gap, and the coefficient above all on the assumption that electrons and holes have the same relaxation time. At 300 K they hold only for a perfect crystal, since a real one's defects can outnumber so few carriers.", "Each mass is that of one parabolic band with as many holes and the same conductivity or Seebeck coefficient. Those are of the holes alone, and count the undoped crystal's own among them.", "The values without an axis are for grains of all orientations side by side.", "While one sign of carrier conducts, the coefficient depends on how the relaxation time changes with energy, and not on its length. The second set of values has scattering in proportion to the density of states, which in doped crystals missed measurements by more, nearly always falling short, and sometimes had the wrong sign.", "Doping only moves the Fermi level in the static crystal's bands, which is crude at 10²¹ per cm³. Phonon drag and polarons are left out, and whether the crystal can be so doped or so heated isn't calculated."], "caution": "Some of these results are doubtful; see the notes after them.", "structure": {"cell": {"a": 8.485, "b": 5.443, "c": 10.143}, "sites": [["Ba", "4c", 0.0173, 0.25, 0.1716], ["Ba", "4c", 0.1466, 0.25, 0.5846], ["Ge", "4c", 0.2491, 0.25, 0.9017]], "relaxed_in": "r²SCAN", "starting_structure": "a measured one from the Crystallography Open Database"}, "values": {"net_doping_per_cm3": [1e+18, 1e+19, 1e+20, 1e+21], "seebeck_coefficient_microvolt_per_K": {"300 K": [421, 229, 78, 59], "600 K": [158, 317, 161, 98], "900 K": [-23, 154, 240, 132]}, "seebeck_coefficient_with_scattering_by_density_of_states_microvolt_per_K": {"300 K": [376, 187, 46, -62], "600 K": [-1, 244, 88, -58], "900 K": [-114, 5, 131, -16]}, "seebeck_coefficient_by_axis_microvolt_per_K": {"a": {"300 K": [432, 240, 90, 79], "600 K": [32, 337, 197, 122], "900 K": [-78, 112, 277, 152]}, "b": {"300 K": [414, 222, 73, 46], "600 K": [216, 307, 145, 79], "900 K": [26, 184, 218, 113]}, "c": {"300 K": [443, 249, 89, null], "600 K": [117, 337, 182, null], "900 K": [null, null, null, null]}}, "conductivity_over_relaxation_time_1e18_per_ohm_m_s": {"300 K": [0.062, 0.61, 5.4, 27], "600 K": [0.13, 0.53, 4.5, 23], "900 K": [0.63, 0.68, 3.2, 19]}, "conductivity_over_relaxation_time_by_axis_1e18_per_ohm_m_s": {"a": {"300 K": [0.027, 0.27, 2.7, 24], "600 K": [0.083, 0.27, 2.5, 19], "900 K": [0.49, 0.48, 2.1, 15]}, "b": {"300 K": [0.13, 1.3, 11, 37], "600 K": [0.23, 1.0, 8.5, 33], "900 K": [1.0, 1.2, 5.6, 28]}, "c": {"300 K": [0.026, 0.26, 2.8, null], "600 K": [0.068, 0.27, 2.5, null], "900 K": [0.41, 0.42, null, null]}}, "undoped_seebeck_coefficient_microvolt_per_K": {"300 K": -64, "600 K": -25, "900 K": -45}, "undoped_seebeck_coefficient_with_scattering_by_density_of_states_microvolt_per_K": {"300 K": -299, "600 K": -147, "900 K": -125}, "undoped_seebeck_coefficient_by_axis_microvolt_per_K": {"a": {"300 K": -347, "600 K": -150, "900 K": -98}, "b": {"300 K": 77, "600 K": 49, "900 K": 5}, "c": {"300 K": -125, "600 K": null, "900 K": null}}, "undoped_conductivity_over_relaxation_time_1e18_per_ohm_m_s": {"300 K": 0.0018, "600 K": 0.12, "900 K": 0.64}, "undoped_conductivity_over_relaxation_time_by_axis_1e18_per_ohm_m_s": {"a": {"300 K": 0.0014, "600 K": 0.091, "900 K": 0.5}, "b": {"300 K": 0.0032, "600 K": 0.2, "900 K": 1.0}, "c": {"300 K": 0.00082, "600 K": 0.067, "900 K": 0.42}}, "undoped_carriers_of_each_sign_per_cm3": {"300 K": 1.3e+16, "600 K": 1e+18, "900 K": 7.1e+18}, "fermi_level_below_the_valence_band_top_eV": {"300 K": [-0.06, 0.0, 0.12, 0.33], "600 K": [-0.16, -0.06, 0.09, 0.29], "900 K": [-0.2, -0.15, 0.01, 0.24]}, "conductivity_mass_in_electron_masses": {"300 K": [0.45, 0.46, 0.53, 1.1], "600 K": [0.54, 0.55, 0.63, 1.2], "900 K": [0.8, 0.81, 0.89, 1.5]}, "seebeck_mass_in_electron_masses": {"300 K": [0.57, 0.57, 0.59, 2.0], "600 K": [0.64, 0.65, 0.73, 1.8], "900 K": [0.92, 0.92, 1.0, 1.7]}, "highest_power_factor_over_relaxation_time_1e10_W_per_m_K2_s": {"300 K": 9.4, "600 K": 22, "900 K": 32}, "doping_at_that_power_factor_per_cm3": {"300 K": 1e+21, "600 K": 1e+21, "900 K": 1e+21}, "seebeck_coefficient_at_that_power_factor_microvolt_per_K": {"300 K": 59, "600 K": 98, "900 K": 132}, "with_a_coefficient_of_at_least_100_microvolt_per_K": {"highest_power_factor_over_relaxation_time_1e10_W_per_m_K2_s": {"300 K": 3.8, "600 K": null}, "doping_at_that_power_factor_per_cm3": {"300 K": 3e+19, "600 K": null}, "seebeck_coefficient_at_that_power_factor_microvolt_per_K": {"300 K": 143, "600 K": null}}, "gap_of_these_bands_eV": 0.33}, "ground_state": {"method": "r²SCAN", "program": "dft", "energy_above_hull_meV_per_atom": 0, "magnetic_order": "none"}, "notes_on_the_results": {"notes": ["The bands are r²SCAN's, corrected by a fit to HSE06's own levels at 48 k-points. Near the edges the fit misses a point that is left out of it by about 8 meV, on average.", "The bands have a gap of 0.33 eV, against a gap of 0.19 eV in r²SCAN with spin–orbit coupling. HSE06 was made self-consistent on a thin k-mesh, which can widen a narrow gap by about 0.05 eV.", "Within 0.3 eV of their top, the valence bands have maxima at Γ (one valley), at a point near k = (0, 0.39, 0) (2 valleys, 0.25 eV lower) and at a point near k = (0.15, 0, 0.36) (4 valleys, 0.28 eV lower). Here k is in the reciprocal axes of the conventional cell. Valleys with a barrier of under 15 meV between them count as one. Where two bands cross, the interpolation can make the crossing look like a valley.", "The sums count the calculated bands' states within 1.2 eV of the band edges, with BoltzTraP2's limit on the Fermi function's argument (fd._FD_XMAX) set to 60. For the second set, our script finds the mean squared velocity at each energy in bins of 0.005 meV, on up to eight randomly shifted k-meshes.", "BoltzTraP2 interpolated the bands from 254 k-points that symmetry leaves distinct, and misses further points near the edges by about 2 meV. The crystal's lattice planes lie up to 10.1 Å apart, so each k-point near a band edge was put on a line of 12 across the zone, at right angles to those planes. As a check, the sums were repeated with lines of half as many, and with a Fourier series that is smoother from one line to the next, each time with other random shifts. That changes the given tables of Seebeck coefficients and conductivities by 5% or less, with a coefficient's size taken as at least 86 μV/K and at most 500. Any that it changes by over 5%, or doesn't give, is null, as is an axis's coefficient wherever its conductivity is. So is any mass or power factor that rests on one, or itself changes by over 10%, or whose best doping isn't settled.", "The undoped crystal's own electrons and holes change the coefficient by 10 μV/K or more up to 10¹⁹ per cm³ at 600 K and up to 10¹⁹ at 900 K, and the second set's often at heavier doping and lower temperature too. Those values, of which some even have their sign reversed, hang on the gap, and on giving electrons and holes the same relaxation time.", "The highest power factor is sought among the dopings of 10¹⁷ to 10²¹ per cm³ that give the coefficient the carriers' own sign, and leave the Fermi level within 0.5 eV of the gap. At 300, 600 and 900 K it is still rising at one of those limits. At 300 and 600 K its coefficient is under 100 μV/K in size, so the carriers' own conduction of heat would leave a poor thermoelectric.", "The remaining notes are on the crystal's structure and ground state.", "In r²SCAN, a gap as narrow as this crystal's is often half the real one, or less."]}, "run_times": {"this_property": ["r²SCAN+SOC single point with band energies, 7 runs (12 atoms, 54 k-points): from 17 s (bands at 4 k-points) to 2.5 min (bands at 83 k-points) on 16 vCPUs, summing to 6.1 min.", "Gaussian-process model of a hybrid's correction to the bands, 4 runs: 1 to 2 s each on 4 vCPUs (AMD EPYC), summing to 7 s.", "HSE06+SOC single point with band energies, 4 runs (12 atoms, 12 k-points, light settings): from 2.0 min (bands at 9 k-points) to 2.9 min (bands at 12 k-points) on 32 vCPUs (AMD EPYC), summing to 9.8 min.", "BoltzTraP2, band interpolation and Boltzmann transport, 3 runs (12 atoms): from 12 s (16 bands, 169 irreducible k-points) to 14 s (17 bands, 254 irreducible k-points) on 4 vCPUs (AMD EPYC), summing to 40 s.", "BoltzTraP2, band interpolation and search for valleys (12 atoms, 17 bands, 94 irreducible k-points): 2 s on 4 vCPUs (AMD EPYC).", "Together these used 6.9 vCPU-hours."]}}